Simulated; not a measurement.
{"formula": "Na2Ti2Sb2O", "space_group": "I4/mmm", "property": "formation and cohesive energy", "units": {"formation energy": "eV per atom", "cohesive energy": "eV per atom"}, "notes": ["The measured volume is a single paper's, mostly at room temperature, and other papers' can differ from it by 1 or 2%.", "These energies are for 0 K, without zero-point motion, and without spin–orbit coupling unless their method names it.", "The starting structure is a measured one from the Crystallography Open Database, with 7 atoms in the primitive cell.", "Each ground state has the lowest of a few collinear magnetic orders, which needn't be the real crystal's.", "A method without structure_from relaxed the crystal itself. Its time sums all of its runs on this crystal, with any search of magnetic orders. A method with structure_from starts from that ground state, whose runs its time leaves out, and so does one with relaxed_again_from, which then relaxes the crystal by its own method. Runs on elements and free atoms, which many crystals share, are mostly left out too. Machines differ, so like runs' times can differ severalfold. K-points are counted before symmetry."], "notes_on_several_methods": [{"methods": ["BLYP", "PBE", "PBEsol", "revPBE", "RPBE", "BEEF-vdW", "optB88-vdW", "PBE+D3", "revPBE+D3", "rVV10", "vdW-DF2", "LAK", "r²SCAN", "r²SCAN+D3", "r²SCAN+D4", "r²SCAN+rVV10", "SCAN", "r²SCAN+rVV10, corrected for spin–orbit coupling", "r²SCAN, corrected for spin–orbit coupling"], "note": "The ground state's runs didn't search the filling of the open d or f shell, so a state of lower energy, perhaps with a gap, may have been missed."}], "calculated": {"the local density approximation": [{"method": "LDA", "program": "our DFT code", "notes": ["Its PAW files were made for PBE, and in tests two programs' LDA formation energies typically differed by 0.01 eV per atom, and by 0.02 in oxides."], "values": {"formation energy": -1.218}, "volume_above_measured_percent": -6.2, "magnetic_order": "none", "vCPU_hours": 0.21, "longest_run": "Our DFT code, LDA relaxation (7 atoms, 400 k-points, 5 steps): 19 s on 4 vCPUs (Intel Xeon)"}], "GGAs": [{"method": "BLYP", "program": "our DFT code", "values": {"formation energy": -1.132}, "volume_above_measured_percent": 5.6, "magnetic_order": "antiferromagnetic", "vCPU_hours": 1.4, "longest_run": "Our DFT code, BLYP single point with band energies (14 atoms, 288 k-points, bands at 225 k-points, spin-polarised): 1.7 min on 16 vCPUs (Intel Xeon)"}, {"method": "PBE", "program": "our DFT code", "values": {"formation energy": -1.087}, "volume_above_measured_percent": 1.6, "magnetic_order": "antiferromagnetic", "vCPU_hours": 1.6, "longest_run": "Our DFT code, PBE relaxation (14 atoms, 288 k-points, spin-polarised, 3 steps): 69 s on 16 vCPUs (Intel Xeon)"}, {"method": "PBEsol", "program": "our DFT code", "values": {"formation energy": -1.124}, "volume_above_measured_percent": -2.3, "magnetic_order": "antiferromagnetic", "vCPU_hours": 0.89, "longest_run": "Our DFT code, PBEsol relaxation (14 atoms, 288 k-points, spin-polarised, 6 steps): 57 s on 16 vCPUs (AMD EPYC)"}, {"method": "revPBE", "program": "our DFT code", "values": {"formation energy": -1.038}, "volume_above_measured_percent": 4.6, "magnetic_order": "antiferromagnetic", "vCPU_hours": 1.4, "longest_run": "Our DFT code, revPBE single point with band energies (14 atoms, 288 k-points, bands at 225 k-points, spin-polarised): 1.7 min on 16 vCPUs (Intel Xeon)"}, {"method": "RPBE", "program": "our DFT code", "values": {"formation energy": -1.032}, "volume_above_measured_percent": 5.4, "magnetic_order": "antiferromagnetic", "vCPU_hours": 1.4, "longest_run": "Our DFT code, RPBE single point with band energies (14 atoms, 288 k-points, bands at 225 k-points, spin-polarised): 82 s on 16 vCPUs (AMD EPYC)"}], "GGAs with dispersion forces": [{"method": "BEEF-vdW", "program": "VASP 6.6.1", "values": {"formation energy": -1.069}, "volume_above_measured_percent": 2.5, "magnetic_order": "antiferromagnetic"}, {"method": "optB86b-vdW", "program": "VASP 6.6.1", "values": {"formation energy": -1.153}, "volume_above_measured_percent": -1.3, "magnetic_order": "none"}, {"method": "optB88-vdW", "program": "VASP 6.6.1", "values": {"formation energy": -1.192}, "volume_above_measured_percent": -0.4, "magnetic_order": "ferromagnetic, undecided"}, {"method": "PBE+D3", "program": "our DFT code", "values": {"formation energy": -1.112}, "volume_above_measured_percent": -4.0, "magnetic_order": "antiferromagnetic", "vCPU_hours": 1.9, "longest_run": "Our DFT code, PBE+D3 relaxation (14 atoms, 400 k-points, spin-polarised, 4 steps): 97 s on 16 vCPUs (AMD EPYC)"}, {"method": "rev-vdW-DF2", "program": "VASP 6.6.1", "values": {"formation energy": -1.143}, "volume_above_measured_percent": -1.0, "magnetic_order": "none"}, {"method": "revPBE+D3", "program": "our DFT code", "values": {"formation energy": -1.086}, "volume_above_measured_percent": -5.9, "magnetic_order": "antiferromagnetic", "vCPU_hours": 1.5, "longest_run": "Our DFT code, revPBE+D3 relaxation (14 atoms, 400 k-points, spin-polarised, 4 steps): 68 s on 16 vCPUs (AMD EPYC)"}, {"method": "rVV10", "program": "VASP 6.6.1", "values": {"formation energy": -1.114}, "volume_above_measured_percent": 1.8, "magnetic_order": "antiferromagnetic"}, {"method": "vdW-DF-cx", "program": "VASP 6.6.1", "values": {"formation energy": -1.134}, "volume_above_measured_percent": -1.3, "magnetic_order": "none"}, {"method": "vdW-DF2", "program": "VASP 6.6.1", "values": {"formation energy": -1.149}, "volume_above_measured_percent": 6.6, "magnetic_order": "antiferromagnetic"}, {"method": "vdW-DF3-opt2", "program": "VASP 6.6.1", "values": {"formation energy": -1.153}, "volume_above_measured_percent": -1.6, "magnetic_order": "none"}], "meta-GGAs": [{"method": "LAK", "program": "VASP 6.6.1", "values": {"formation energy": -1.17}, "volume_above_measured_percent": 2.7, "magnetic_order": "antiferromagnetic", "notes_on_the_results": {"notes": ["Its formation energy is from bcc Na (space group Im-3m), ω-Ti (space group P6/mmm, ferrimagnetic in LAK, unlike the real metal; LAK puts this form 16 meV per atom lower than hcp Ti), rhombohedral Sb (space group R-3m) and O₂ molecules."]}}, {"method": "r²SCAN", "program": "our DFT code", "values": {"formation energy": -1.255, "cohesive energy": 4.03}, "volume_above_measured_percent": 0.4, "magnetic_order": "antiferromagnetic", "vCPU_hours": 2.0, "longest_run": "Our DFT code, r²SCAN single point with band energies (28 atoms, 144 k-points, bands at 114 k-points, spin-polarised): 82 s on 16 vCPUs (AMD EPYC)", "notes_on_the_results": {"notes": ["Its formation energy is from bcc Na (space group Im-3m), ω-Ti (space group P6/mmm, lower in r²SCAN than its usual form), rhombohedral Sb (space group R-3m) and O₂ molecules."]}}, {"method": "r²SCAN", "program": "VASP 6.6.1", "values": {"formation energy": -1.262, "cohesive energy": 4.03}, "volume_above_measured_percent": 0.1, "magnetic_order": "antiferromagnetic", "notes_on_the_results": {"notes": ["Its formation energy is from bcc Na (space group Im-3m), ω-Ti (space group P6/mmm, lower in r²SCAN than its usual form), rhombohedral Sb (space group R-3m) and O₂ molecules."]}}, {"method": "r²SCAN+D3", "program": "our DFT code", "values": {"formation energy": -1.267}, "volume_above_measured_percent": -2.2, "magnetic_order": "antiferromagnetic", "vCPU_hours": 2.9, "longest_run": "Our DFT code, r²SCAN+D3 single point with band energies (28 atoms, 180 k-points, bands at 117 k-points, spin-polarised): 4.1 min on 16 vCPUs (Intel Xeon)"}, {"method": "r²SCAN+D4", "program": "our DFT code", "values": {"formation energy": -1.26}, "volume_above_measured_percent": -0.6, "magnetic_order": "antiferromagnetic", "vCPU_hours": 2.1, "longest_run": "Our DFT code, r²SCAN+D4 relaxation (28 atoms, 75 k-points, spin-polarised, 5 steps): 1.7 min on 16 vCPUs (Intel Xeon)"}, {"method": "r²SCAN+rVV10", "program": "our DFT code", "values": {"formation energy": -1.263, "cohesive energy": 4.2}, "volume_above_measured_percent": -1.0, "magnetic_order": "antiferromagnetic", "vCPU_hours": 3.0, "longest_run": "Our DFT code, r²SCAN+rVV10 single point (28 atoms, 144 k-points, spin-polarised): 2.1 min on 16 vCPUs (Intel Xeon)", "notes_on_the_results": {"notes": ["Its formation energy is from bcc Na (space group Im-3m), ω-Ti (space group P6/mmm, lower in r²SCAN+rVV10 than its usual form), rhombohedral Sb (space group R-3m) and O₂ molecules."]}}, {"method": "SCAN", "program": "VASP 6.6.1", "values": {"formation energy": -1.224}, "volume_above_measured_percent": -0.9, "magnetic_order": "antiferromagnetic", "notes_on_the_results": {"notes": ["Its formation energy is from bcc Na (space group Im-3m), ω-Ti (space group P6/mmm, ferrimagnetic in SCAN, unlike the real metal; SCAN puts this form 27 meV per atom lower than hcp Ti), rhombohedral Sb (space group R-3m) and O₂ molecules."]}}, {"method": "r²SCAN+rVV10, corrected for spin–orbit coupling", "program": "our DFT code", "structure_from": "r²SCAN+rVV10", "spin_orbit_shift_from": {"formation energy": "r²SCAN+rVV10+SOC in our DFT code"}, "values": {"formation energy": -1.263}, "vCPU_hours": 11, "longest_run": "Our DFT code, r²SCAN+rVV10+SOC single point with density of states (28 atoms, 45 k-points, 360-point k-mesh for the density of states): 35 min on 16 vCPUs (Intel Xeon)", "notes_on_the_results": {"notes": ["Its formation energy is from bcc Na (space group Im-3m), ω-Ti (space group P6/mmm, lower in r²SCAN+rVV10 than its usual form), rhombohedral Sb (space group R-3m) and O₂ molecules."]}}, {"method": "r²SCAN, corrected for spin–orbit coupling", "program": "our DFT code", "structure_from": "r²SCAN", "spin_orbit_shift_from": {"formation energy": "r²SCAN+SOC in our DFT code"}, "values": {"formation energy": -1.255}, "vCPU_hours": 7.8, "longest_run": "Our DFT code, r²SCAN+SOC single point with density of states (28 atoms, 45 k-points, 360-point k-mesh for the density of states): 20 min on 16 vCPUs (AMD EPYC)", "notes_on_the_results": {"notes": ["Its formation energy is from bcc Na (space group Im-3m), ω-Ti (space group P6/mmm, lower in r²SCAN than its usual form), rhombohedral Sb (space group R-3m) and O₂ molecules."]}}], "hybrid functionals": [{"method": "HSE06", "program": "our DFT code", "values": {"formation energy": -1.203}, "volume_above_measured_percent": 1.4, "magnetic_order": "ferromagnetic, undecided", "vCPU_hours": 28, "longest_run": "Our DFT code, HSE06 relaxation (28 atoms, 18 k-points, spin-polarised, 4 steps): 21 min on 32 vCPUs (AMD EPYC)", "notes_on_the_results": {"notes": ["Its formation energy is from bcc Na (space group Im-3m), ω-Ti (space group P6/mmm, ferrimagnetic in the lowest state that our search found in HSE06, unlike the real metal; HSE06 puts this form 38 meV per atom lower than hcp Ti), rhombohedral Sb (space group R-3m) and O₂ molecules."]}}, {"method": "HSE06+D3", "program": "our DFT code", "values": {"formation energy": -1.229}, "volume_above_measured_percent": -6.6, "magnetic_order": "antiferromagnetic, undecided", "vCPU_hours": 33, "longest_run": "Our DFT code, HSE06+D3 relaxation (28 atoms, 18 k-points, spin-polarised, 8 steps): 29 min on 32 vCPUs (AMD EPYC)", "notes_on_the_results": {"notes": ["Its formation energy is from bcc Na (space group Im-3m), ω-Ti (space group P6/mmm, ferrimagnetic in the lowest state that our search found in HSE06+D3, unlike the real metal; HSE06+D3 puts this form 37 meV per atom lower than hcp Ti), rhombohedral Sb (space group R-3m) and O₂ molecules."]}}, {"method": "HSEsol", "program": "our DFT code", "values": {"formation energy": -1.232}, "volume_above_measured_percent": -2.2, "magnetic_order": "ferrimagnetic, undecided", "vCPU_hours": 65, "longest_run": "Our DFT code, HSEsol relaxation (28 atoms, 18 k-points, spin-polarised, 5 steps): 72 min on 32 vCPUs (Intel Xeon)", "notes_on_the_results": {"notes": ["Its formation energy is from bcc Na (space group Im-3m), ω-Ti (space group P6/mmm, ferrimagnetic in the lowest state that our search found in HSEsol, unlike the real metal; HSEsol puts this form 27 meV per atom lower than hcp Ti), rhombohedral Sb (space group R-3m) and O₂ molecules.", "Its ground state is ferrimagnetic by opposed spins, unequal in size or number, on sites that are all alike in the starting structure."]}}, {"method": "r²SCAN0", "program": "our DFT code", "values": {"formation energy": -1.346}, "volume_above_measured_percent": 1.2, "magnetic_order": "ferromagnetic, undecided", "vCPU_hours": 33, "longest_run": "Our DFT code, r²SCAN0 single point (28 atoms, 18 k-points, spin-polarised): 22 min on 32 vCPUs (AMD EPYC)", "notes_on_the_results": {"notes": ["Its formation energy is from bcc Na (space group Im-3m), ω-Ti (space group P6/mmm, ferrimagnetic in the lowest state that our search found in r²SCAN0, unlike the real metal; r²SCAN0 puts this form 99 meV per atom lower than hcp Ti), rhombohedral Sb (space group R-3m) and O₂ molecules."]}}, {"method": "HSE06, corrected for spin–orbit coupling", "program": "our DFT code", "structure_from": "HSE06", "spin_orbit_shift_from": {"formation energy": "r²SCAN+SOC in our DFT code"}, "values": {"formation energy": -1.203}, "vCPU_hours": 0.13, "longest_run": "Our DFT code, r²SCAN+SOC single point with density of states (7 atoms, 147 k-points, 1,176-point k-mesh for the density of states): 30 s on 16 vCPUs (AMD EPYC)", "notes_on_the_results": {"notes": ["Its formation energy is from bcc Na (space group Im-3m), ω-Ti (space group P6/mmm, ferrimagnetic in the lowest state that our search found in HSE06, unlike the real metal; HSE06 puts this form 38 meV per atom lower than hcp Ti), rhombohedral Sb (space group R-3m) and O₂ molecules."]}}]}, "without_a_value": [{"methods": ["B3LYP in our DFT code"], "why": "It ran, and gave no value of this that we count. Its report says: Elemental Sb couldn't be calculated in B3LYP, so there is no formation energy."}, {"methods": ["AM05 in VASP"], "why": "It ran, and gave no value of this that we count. Its report says: Elemental O couldn't be calculated in AM05, so there is no formation energy."}, {"methods": ["OFR2 in VASP"], "why": "Our set-up doesn't run it."}]}